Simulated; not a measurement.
{"material": "amorphous Si₇₁B₂₃Zr₆ oxide", "family": "silicate glasses and oxynitrides", "design": {"base": "Si", "second": "B", "second_percent": 23, "third": "Zr", "third_percent": 6, "fourth": null, "fourth_percent": 0, "nitrogen": 0}, "nominal_atomic_percent": {"B": 7.97, "O": 65.34, "Si": 24.61, "Zr": 2.08}, "method": "The learned potential PET-MAD-S 1.6 cooled 6 melts of about 100 atoms (starting temperature 4400 to 4500 K) at 120 K/ps, with its pressure corrected to DFT's, to 45% of their starting temperature, and then to 300 K in a few ps. r²SCAN+rVV10 then relaxed each glass's atoms and volume at 0 K. Springs kept the hot anions from pairing. So fast a quench leaves more disorder than a real glass has, and the composition may really crystallise or unmix. VASP then calculated the cells in r²SCAN+rVV10 at one k-point, without spin. A cell counts as relaxed if no force is over 0.15 eV/Å. A learned potential proposes how the ions follow a strain or a field, and directions in which it slides are pinned. That can leave one cell's modulus a fifth too high. The moduli are Voigt's averages, an upper bound. Neighbours are counted within 1.32 times the cation's usual distance to its three nearest anions, and their means are over the cations. The mean bond length averages each kind of bond's median. The formation energy is from the elements' crystals and molecules, whose runs had their own cutoff and k-meshes, with no correction. The electrons' responses are plain r²SCAN's. The spectrum is of independent electrons on a finer mesh, with the empty bands raised by HSE06's shift. Tauc's line is fitted where α is 30,000 to 100,000 per cm, and no gap is given where it ends well below the cells' lowest transitions. The index is at 633 nm, from ε∞ in a finite field, with that spectrum's dispersion.", "check_against_measurements": {"summary": "Against measurements on dense films and bulk glasses of oxides and oxynitrides, this method's mean error, and its root-mean-square error in a change, were: density 1% low and 5% (45 cases); Young's modulus 18% low and 21% (29 cases); index 1% high and 3% (34 cases); dielectric constant κ 3% low and 37% (76 cases); Tauc gap 13% low and 23% (31 cases, and 1 with no value). Over amorphous materials of all sorts, they were 1% high and 2% for 50 bond lengths, and 1% high and 13% for 53 coordination numbers. No formation energy or thermal conductivity was compared.", "properties": {"density": {"bar": "met", "least_change_taken_as_resolved": "12%"}, "Young's modulus": {"bar": "missed, with an error in a change of 21% (23% among films), against a bar of 11% and 64% for predicting no change", "least_change_taken_as_resolved": "26%"}, "refractive index": {"bar": "missed, with an error in a change of 4.1% among films, against a bar of 3.5% and 19% for predicting no change", "least_change_taken_as_resolved": "7%"}, "dielectric constant κ": {"bar": "missed, with an error in a change of 37% (45% among films), against a bar of 15% and 90% for predicting no change", "least_change_taken_as_resolved": "57%"}, "Tauc gap": {"bar": "missed, with an error in a change of 23%, against a bar of 9% and 39% for predicting no change", "least_change_taken_as_resolved": "26%"}, "mean bond length": {"bar": "missed, with an error in a change of 2.7% among films, against a bar of 2% and 22% for predicting no change", "least_change_taken_as_resolved": "4%"}, "mean coordination number": {"bar": "missed, with an error in a change of 13% (15% among films), against a bar of 10% and 69% for predicting no change", "least_change_taken_as_resolved": "17%"}}}, "density_g_per_cm3": {"mean": 2.368, "standard_error": 0.039, "cells": 6}, "youngs_modulus_gpa": {"mean": 54.075, "standard_error": 2.925, "cells": 6}, "refractive_index": {"mean": 1.504, "standard_error": 0.01, "cells": 4}, "static_dielectric_constant": {"mean": 4.214, "standard_error": 0.109, "cells": 4}, "tauc_gap_ev": {"mean": 6.241, "standard_error": 0.131, "cells": 4}, "mean_coordination": {"mean": 3.827, "standard_error": 0.007, "cells": 6}, "mean_bond_length_angstrom": {"mean": 1.603, "standard_error": 0.002, "cells": 6}, "formation_energy_ev_per_atom": {"mean": -2.909, "standard_error": 0.004, "cells": 6}, "reuss_lower_bound_on_youngs_modulus_gpa": 44.733, "neighbours": {"B": {"O": {"number": 2.979, "median_distance_angstrom": 1.366}}, "O": {"B": {"number": 0.365, "median_distance_angstrom": 1.366}, "Si": {"number": 1.51, "median_distance_angstrom": 1.619}, "Zr": {"number": 0.156, "median_distance_angstrom": 2.013}}, "Si": {"O": {"number": 4.0, "median_distance_angstrom": 1.619}}, "Zr": {"O": {"number": 5.083, "median_distance_angstrom": 2.013}}}, "spectrum": {"note": "Near and below the gap it includes the defect states that so fast a quench leaves.", "photon_energy_ev": [5.2, 5.7, 6.2, 6.7, 7.2, 7.7, 8.2, 8.7, 9.2], "epsilon_2": [0.0, 0.002, 0.005, 0.057, 0.179, 0.42, 0.403, 0.523, 0.659]}, "notes_on_the_results": {"remarks": ["HSE06's highest filled and lowest empty levels at Γ, which may be a defect's, lie 5.71, 6.64, 6.37, 6.55 eV apart in the cells. It puts the six levels on each side of the gap 1.23 eV further apart, on average, than r²SCAN does.", "Tauc's line is fitted to the cells' mean r²SCAN spectrum of independent electrons, raised by that much, where α is 30,000 to 100,000 cm⁻¹. α first reaches 10,000 cm⁻¹ at 6.65 eV and 100,000 cm⁻¹ at 7.75 eV.", "The cells' own indices are 1.525, 1.510, 1.479, 1.503, and those cells' mean density is 2.342 g/cm³."]}, "run_times": ["melt and quench on the learned potential PET-MAD-S 1.6 (with VASP's single points, to correct its pressure), 6 runs (98 to 101 atoms): 5,434 to 7,959 s each on 4 vCPUs (AMD EPYC).", "r²SCAN+rVV10 relaxation in VASP, 6 runs (98 to 101 atoms): 257 to 678 s each on 16 vCPUs (AMD EPYC).", "r²SCAN response to a field in VASP, 4 runs (98 to 101 atoms): 942 to 2,380 s each on 16 vCPUs (AMD EPYC, Intel Xeon).", "r²SCAN+rVV10 force constants in VASP, 4 runs (98 to 101 atoms): 467 to 914 s each on 16 vCPUs (AMD EPYC).", "r²SCAN+rVV10 elastic constants in VASP, 6 runs (98 to 101 atoms): 638 to 1,311 s each on 16 vCPUs (AMD EPYC, Intel Xeon).", "HSE06 levels in VASP, 4 runs (98 to 101 atoms): 156 to 249 s each on 16 vCPUs (AMD EPYC).", "r²SCAN optical spectrum in VASP, 4 runs (98 to 101 atoms): 355 to 847 s each on 16 vCPUs (AMD EPYC, Intel Xeon).", "r²SCAN response to a field in VASP (again, by damped steps, as the Born charges had missed their sum rule) (98 atoms): 1,078 s on 16 vCPUs (Intel Xeon)."]}